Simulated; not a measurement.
{"formula": "Ag2CuPt2O6", "space_group": "C2/m", "property": "altermagnetism and spin splitting", "method": {"name": "r²SCAN+U (U = 3 eV on Cu)", "program": "dft", "known_error": "Its classing of a given order agreed with a second analysis for all 137 antiferromagnets in our tests, so it is as sure as the calculated order and structure."}, "notes": ["These values belong to the calculated collinear order, which may well not be the real one, and another order would have others.", "The values leave out spin–orbit coupling.", "The remaining notes are on the crystal's structure and ground state.", "In our tests on ten oxides and oxychlorides of divalent Cu, the gap in r²SCAN with a U missed measured ones by 0.4 eV on average, and was from 1.0 too narrow to 0.4 too wide.", "r²SCAN+U can choose the wrong magnetic order, or give one to a crystal that really has none.", "Where Cu is beyond divalent, the gap and the moments can be false: r²SCAN with a U gave both to LaCuO₃, whose films are paramagnetic metals (Wang et al., arXiv:2504.07369, 2025)."], "caution": "The crystal's structure or ground state is in some doubt; see the notes after the results.", "values": {"is_altermagnet": false, "largest_spin_moment_within_a_sphere_μB": 0.71}, "structure": {"cell": {"a": 5.282, "b": 9.397, "c": 7.062, "beta": 118.5}, "sites": [["Ag", "4g", 0, 0.3217, 0], ["Cu", "2c", 0, 0, 0.5], ["Pt", "4h", 0, 0.3361, 0.5], ["O", "4i", 0.2324, 0, 0.3466], ["O", "8j", 0.275, 0.1743, 0.6639]], "relaxed_in": "r²SCAN+U (U = 3 eV on Cu)", "starting_structure": "a calculated one from the Alexandria database"}, "ground_state": {"method": "r²SCAN+U", "program": "dft", "energy_above_hull_meV_per_atom": 12, "magnetic_order": "antiferromagnetic"}, "notes_on_the_results": {"notes": ["In the calculated order, spins are opposed in all of the Cu–Cu pairs at 5.28 Å and in half at 5.39 Å. The real crystal's pattern can be another.", "It isn't an altermagnet, since a translation takes one spin's atoms to the other's, which makes the two spins' bands the same at every k-point. None of the orders that were searched is one.", "The remaining notes are on the crystal's structure and ground state.", "The crystal's relaxation moved far from the starting structure."]}}